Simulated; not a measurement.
{"formula": "Y12MgNi6", "space_group": "Im-3", "property": "electric field gradients and quadrupole couplings", "method": {"name": "r²SCAN", "program": "our DFT code", "known_error": "In our tests on 74 crystals, none a known magnet or with a U, 83 quadrupole couplings lay typically 10% from the measured ones, but small ones can be far off, and in four salts with nearly degenerate d orbitals Fe's Mössbauer splittings were mostly 1.6 to 3 times too large."}, "notes": ["The gradients are for atoms at rest. Vzz is the tensor's principal value of largest size. A coupling is the size of eQVzz/h, for the isotope's tabulated quadrupole moment Q (Stone, IAEA, INDC(NDS)-0833, 2021).", "The gradient at Ni is less sure than the known error says. In our repeats of gradients over 0.3 × 10²¹ V/m² that passed our other checks, our DFT code's and VASP's sizes differed by over a quarter at 17 of 48 sites of Ni and 12 of 44 of Ir, against 4% of all others.", "The gradients are those of the magnetic state, whose order, uneven filling of the orbitals or slight distortion can give a site a gradient or an asymmetry that the structure's symmetry forbids. Where it makes a site's atoms differ, the largest is given. An NQR line leaves out the hyperfine field of that order, which would split it."], "caution": "Some of these results are doubtful; see the notes after them.", "structure": {"cell": {"a": 9.781}, "sites": [["Y", "24g", 0, 0.1881, 0.3058], ["Mg", "2a", 0, 0, 0], ["Ni", "12e", 0.1198, 0, 0.5]], "relaxed_in": "r²SCAN", "starting_structure": "a calculated one from the Alexandria database"}, "values": {"sites": {"Y": {"Vzz_1e21_V_per_m2": -3.21, "asymmetry": 0.51}, "Mg": {"Vzz_1e21_V_per_m2": 0.0}, "Ni": {"Vzz_1e21_V_per_m2": 5.54, "asymmetry": 0.92, "Vzz_axis": "along ⟨100⟩", "isotope": "61Ni", "quadrupole_coupling_size_MHz": 21.7, "highest_NQR_line_MHz": 12.3}}}, "ground_state": {"method": "r²SCAN", "program": "our DFT code", "energy_above_hull_meV_per_atom": 6, "magnetic_order": "ferromagnetic", "kind_of_order_is_decided_in_this_method": false}, "notes_on_the_results": {"notes": ["By Löwdin's projections, Ni's d orbitals hold 8.91 electrons, and dxy + dx²−y² − (dxz + dyz)/2 − dz² is 0.00, with z along the axis of Vzz. These counts move charge from anions to cations, so they compare only between sites with like neighbours, and to about 0.03 electron. A positive imbalance makes Vzz more positive, but uneven p orbitals, which aren't counted, often outweigh it.", "At Y, a coarser mesh of k-points may change the gradient by up to a quarter, or by 0.04 × 10²¹ V/m² where it is small.", "Where the asymmetry is near 1, Vzz's sign and axis say little.", "The remaining notes are on the crystal's structure and ground state.", "The magnetic order is undecided, since the lowest states are too close to rank with confidence. DFT often gives a metal weak moments that the real one lacks, so this one's may not be real."]}, "run_times": {"this_property": ["Our DFT code, r²SCAN single point with electric field gradients, 2 runs (19 atoms, spin-polarised): 49 s (6×6×6 k-mesh) and 99 s (8×8×8 k-mesh) on 16 vCPUs (AMD EPYC).", "Our DFT code, r²SCAN single point (19 atoms, 6×6×6 k-mesh, spin-polarised): 59 s on 16 vCPUs (AMD EPYC).", "Together these used 55 vCPU-minutes."]}}